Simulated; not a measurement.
{"formula": "MnCr2TeO8", "space_group": "Cmmm", "property": "altermagnetism and spin splitting", "method": {"name": "r²SCAN+U (U = 1.7 eV on Mn and 1 eV on Cr)", "program": "dft", "known_error": "Its classing of a given order agreed with a second analysis for all 137 antiferromagnets in our tests, so it is as sure as the calculated order and structure."}, "notes": ["These values belong to the calculated collinear order, which may well not be the real one, and another order would have others.", "The values leave out spin–orbit coupling.", "The remaining notes are on the crystal's structure and ground state.", "In our tests on oxides, the gap in r²SCAN with a U missed measured ones by 0.5 eV on average, and was about as often too wide as too narrow.", "r²SCAN+U can choose the wrong magnetic order, or give one to a crystal that really has none."], "caution": "The crystal's structure or ground state is in some doubt; see the notes after the results.", "values": {"is_altermagnet": false, "largest_spin_moment_within_a_sphere_μB": 2.55}, "structure": {"cell": {"a": 6.288, "b": 6.47, "c": 5.986}, "sites": [["Mn", "2a", 0, 0, 0], ["Cr", "4l", 0, 0.5, 0.2406], ["Te", "2d", 0, 0, 0.5], ["O", "4g", 0.2971, 0, 0], ["O", "4h", 0.302, 0, 0.5], ["O", "8n", 0, 0.1908, 0.2499]], "relaxed_in": "r²SCAN+U (U = 1.7 eV on Mn and 1 eV on Cr)", "starting_structure": "a calculated one from the Alexandria database"}, "ground_state": {"method": "r²SCAN+U", "program": "dft", "energy_above_hull_meV_per_atom": 36, "magnetic_order": "antiferromagnetic"}, "notes_on_the_results": {"notes": ["In the calculated order, spins are parallel out to 3.11 Å, and opposed in all of the Cr–Mn pairs at 3.46 Å and in none at 3.54 Å. The real crystal's pattern can be another.", "It isn't an altermagnet, since a translation takes one spin's atoms to the other's, which makes the two spins' bands the same at every k-point. None of the orders that were searched is one.", "The remaining notes are on the crystal's structure and ground state.", "In rougher runs, whose k-points may differ, another magnetic order lies only 1.5 meV per Mn or Cr atom above the one that is given, and has a gap in r²SCAN+U that is about 0.3 eV wider."]}}